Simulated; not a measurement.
{"material": "amorphous Ge₂₀Te₆₅S₁₅", "family": "selector and phase-change alloys", "design": {"base": "Te", "second": "Ge", "second_percent": 20, "third": "S", "third_percent": 15, "fourth": null, "fourth_percent": 0}, "nominal_atomic_percent": {"Ge": 20.0, "S": 15.0, "Te": 65.0}, "method": "One cell of this glass, which learned potentials quenched from the melt and DFT then relaxed. One cell's values scatter about the glass's. The melts were cooled under a load, which was chosen to bring six trial glasses near their measured densities. So fast a quench leaves more disorder than a real glass has, and the composition may really crystallise or unmix. VASP then calculated the cells in r²SCAN+rVV10 at one k-point, without spin. A cell counts as relaxed if no force is over 0.15 eV/Å. A learned potential proposes how the ions follow a strain or a field, and directions in which it slides are pinned. That can leave one cell's modulus a fifth too high. The moduli are Voigt's averages, an upper bound. Neighbours are counted within 0.4 Å of the sum of their covalent radii but not across four-membered rings, and their means are over the atoms. The mean bond length averages each kind of bond's median. The formation energy is from the elements' crystals and molecules, whose runs had their own cutoff and k-meshes, with no correction. The electrons' responses are plain r²SCAN's. The spectrum is of independent electrons on a finer mesh, with the empty bands raised by HSE06's shift. Tauc's line is fitted where α is 100,000 to 400,000 per cm. The index is at 1550 nm, from that spectrum alone. The index leaves out the defects' absorption, below the Tauc gap or under 0.25 eV in r²SCAN. A nearly gapless cell's index can be a fifth from the others'.", "check_against_measurements": {"summary": "Against measurements on chalcogenide films and glasses, this method's mean error, and its root-mean-square error in a change, were: density 3% low and 4% (32 cases, and 1 with no value); Young's modulus 14% low and 20% (32 cases); index 7% high and 11% (18 cases); dielectric constant κ 4% high and 24% (8 cases, and 2 with no value); Tauc gap 22% low and 29% (27 cases). Over amorphous materials of all sorts, they were 1% high and 2% for 50 bond lengths, and 1% high and 13% for 53 coordination numbers. Between like materials the Tauc gap did no better than predicting no change. There were too few cases to judge dielectric constant κ. No formation energy or thermal conductivity was compared.", "properties": {"density": {"bar": "met", "least_change_taken_as_resolved": "10%"}, "Young's modulus": {"bar": "missed, with an error in a change of 20%, against a bar of 13% and 44% for predicting no change", "least_change_taken_as_resolved": "22%"}, "refractive index": {"bar": "missed, with an error in a change of 11%, against a bar of 3.5% and 22% for predicting no change", "least_change_taken_as_resolved": "13%"}, "mean bond length": {"bar": "missed, with an error in a change of 2.7% among films, against a bar of 2% and 22% for predicting no change", "least_change_taken_as_resolved": "4%"}, "mean coordination number": {"bar": "missed, with an error in a change of 13% (15% among films), against a bar of 10% and 69% for predicting no change", "least_change_taken_as_resolved": "17%"}}, "failed": {"Tauc gap, between like materials": "an error in a change of 29%, against a bar of 9% and 24% for predicting no change"}}, "atoms_in_the_cell": {"Ge": 20, "S": 15, "Te": 65}, "density_g_per_cm3": 5.04, "youngs_modulus_gpa": 18.828, "mean_coordination": 2.5, "mean_bond_length_angstrom": 2.605, "formation_energy_ev_per_atom": -0.001, "refractive_index": 3.797, "tauc_gap_ev": 0.778, "bulk_modulus_gpa": 16.112, "shear_modulus_gpa": 7.212, "electronic_dielectric_constant": 12.628, "hse06_gap_between_levels_at_gamma_ev": 0.9, "failures": [], "structure_from_the_learned_potential": {"cubic_cell_side_angstrom": 14.779, "positions_angstrom": {"Ge": [[11.02, 11.818, 5.426], [7.714, 12.927, 4.671], [1.075, 7.464, 4.704], [10.634, 12.718, 7.762], [13.276, 7.987, 11.251], [14.193, 10.441, 4.92], [7.63, 13.365, 12.319], [13.25, 14.689, 13.467], [0.072, 5.856, 8.897], [2.469, 3.868, 4.228], [9.301, 7.831, 8.709], [8.554, 4.812, 8.545], [11.331, 8.205, 7.331], [0.938, 9.43, 1.712], [13.627, 9.036, 8.054], [8.512, 1.999, 11.052], [1.894, 6.998, 11.847], [4.887, 2.658, 6.438], [8.047, 1.572, 5.0], [3.261, 1.492, 1.135]], "S": [[9.517, 6.118, 10.137], [12.892, 6.24, 9.88], [10.762, 10.919, 9.199], [8.499, 14.596, 10.626], [1.77, 5.409, 10.253], [12.818, 11.977, 4.092], [3.295, 1.948, 5.029], [14.02, 9.759, 10.13], [9.815, 13.05, 3.941], [0.585, 7.634, 7.636], [6.631, 0.038, 4.17], [13.61, 8.355, 4.489], [14.2, 10.964, 7.094], [6.793, 3.371, 5.422], [14.74, 7.506, 12.847]], "Te": [[6.641, 9.846, 6.292], [11.852, 3.122, 3.635], [11.584, 5.863, 6.212], [4.023, 4.913, 7.4], [6.905, 0.061, 14.417], [5.61, 2.35, 1.866], [11.107, 8.525, 12.464], [2.812, 5.635, 13.839], [3.226, 11.678, 8.516], [9.55, 1.854, 2.853], [5.802, 12.13, 11.008], [0.626, 13.361, 14.092], [12.463, 0.63, 5.864], [7.886, 12.736, 7.307], [12.142, 13.487, 11.472], [10.999, 5.78, 13.32], [3.884, 13.435, 6.493], [1.589, 3.322, 1.879], [2.101, 13.813, 10.522], [3.31, 9.146, 11.257], [13.26, 10.068, 1.194], [4.234, 14.33, 12.259], [0.113, 4.825, 4.96], [5.228, 0.613, 8.039], [13.82, 11.123, 13.527], [6.418, 10.0, 14.246], [12.913, 5.926, 0.493], [5.15, 7.933, 9.579], [4.007, 9.345, 6.919], [7.755, 2.747, 13.381], [10.932, 2.949, 10.838], [10.603, 3.499, 7.563], [6.423, 6.294, 11.633], [11.601, 14.464, 0.766], [10.864, 2.662, 13.692], [4.555, 8.812, 1.146], [11.361, 5.798, 2.771], [2.926, 13.929, 2.29], [12.561, 14.625, 8.797], [10.051, 12.157, 0.756], [8.506, 10.097, 9.713], [10.108, 9.372, 5.318], [9.571, 8.682, 1.35], [0.32, 0.332, 5.266], [1.327, 6.909, 2.011], [14.194, 1.926, 10.093], [6.216, 11.129, 3.57], [4.548, 4.338, 12.178], [9.394, 11.529, 12.952], [9.165, 0.716, 7.18], [7.626, 7.728, 3.031], [4.273, 5.707, 4.677], [7.937, 7.69, 13.922], [8.042, 5.107, 2.258], [5.55, 12.653, 1.045], [13.703, 2.421, 13.879], [1.786, 10.679, 3.893], [14.583, 3.608, 7.572], [2.473, 1.615, 13.454], [5.308, 5.068, 1.461], [1.964, 1.382, 9.068], [7.532, 6.741, 7.127], [0.156, 14.374, 2.571], [2.475, 10.116, 14.537], [6.76, 3.165, 9.493]]}}, "structure_relaxed_by_dft": {"cubic_cell_side_angstrom": 14.992, "positions_angstrom": {"Ge": [[11.27, 11.74, 5.313], [7.951, 13.077, 4.862], [0.942, 7.318, 4.725], [11.064, 12.599, 7.634], [13.334, 8.008, 11.291], [14.354, 10.303, 4.934], [7.958, 13.667, 12.633], [13.53, 0.02, 14.036], [14.956, 5.774, 9.031], [2.442, 3.824, 4.327], [9.339, 7.932, 8.729], [8.523, 4.938, 8.676], [11.435, 8.156, 7.4], [0.831, 9.445, 1.733], [13.759, 8.933, 8.055], [8.555, 2.049, 11.325], [1.759, 7.106, 11.892], [4.894, 2.669, 6.562], [8.093, 1.634, 5.032], [3.396, 1.598, 1.105]], "S": [[9.547, 6.26, 10.207], [12.962, 6.224, 9.968], [11.028, 10.995, 9.259], [8.418, 14.857, 10.772], [1.67, 5.412, 10.416], [13.054, 11.865, 3.975], [3.288, 1.912, 5.182], [14.101, 9.739, 10.126], [10.054, 13.188, 4.019], [0.486, 7.504, 7.687], [6.818, 14.924, 4.249], [13.674, 8.238, 4.599], [14.29, 10.887, 7.096], [6.82, 3.379, 5.543], [14.798, 7.599, 12.917]], "Te": [[6.444, 10.064, 6.606], [11.863, 3.267, 3.454], [11.509, 5.852, 6.091], [4.037, 4.906, 7.534], [7.105, 0.014, 14.738], [5.656, 2.571, 1.91], [11.163, 8.696, 12.449], [2.856, 6.016, 13.966], [3.181, 11.886, 8.551], [9.542, 1.936, 2.858], [6.246, 11.964, 11.734], [0.812, 13.732, 14.108], [12.873, 0.533, 5.884], [8.404, 13.252, 7.506], [12.012, 14.273, 12.017], [10.857, 6.132, 13.514], [4.111, 13.64, 6.579], [1.599, 3.269, 1.926], [2.352, 14.031, 10.687], [2.837, 9.352, 11.04], [13.612, 10.54, 0.838], [4.377, 14.506, 12.63], [0.048, 4.679, 5.067], [5.375, 0.617, 8.133], [14.754, 11.219, 13.467], [5.987, 10.083, 14.325], [12.885, 6.33, 0.481], [5.013, 8.193, 9.725], [3.779, 9.585, 6.896], [7.668, 2.633, 13.679], [10.96, 3.034, 11.185], [10.679, 3.721, 7.748], [6.324, 7.014, 11.882], [12.286, 14.854, 1.344], [11.03, 2.735, 14.016], [4.618, 8.778, 1.659], [11.313, 5.909, 2.694], [3.229, 14.254, 2.238], [12.728, 14.45, 8.473], [10.372, 12.786, 1.076], [8.73, 10.31, 9.66], [10.202, 9.383, 5.391], [9.509, 9.021, 1.626], [0.45, 0.234, 4.976], [0.882, 6.864, 1.981], [14.435, 1.952, 10.29], [6.553, 11.048, 3.969], [4.766, 4.798, 12.409], [10.342, 12.405, 13.238], [9.507, 0.932, 7.125], [7.681, 7.757, 3.332], [4.239, 5.697, 4.704], [8.259, 8.236, 14.313], [7.683, 5.331, 2.096], [7.327, 12.103, 0.737], [13.839, 2.599, 14.092], [1.718, 10.584, 3.939], [14.613, 3.485, 7.788], [2.892, 1.796, 13.53], [4.898, 5.357, 1.584], [2.058, 1.437, 9.396], [7.424, 6.852, 7.28], [0.436, 14.205, 2.229], [2.637, 9.899, 14.934], [6.836, 3.295, 9.788]]}}, "run_times": ["melt and quench on a learned NEP in LAMMPS, and an anneal on PET-MAD-S 1.6, 6 runs (100 atoms): 963 to 1,015 s each on 4 vCPUs (AMD EPYC).", "r²SCAN+rVV10 relaxation in VASP, 6 runs (100 atoms): 1,157 to 4,072 s each on 16 vCPUs (AMD EPYC, Intel Xeon).", "r²SCAN response to a field in VASP, with no result, 3 runs: 129 to 3,752 s each on 16 vCPUs (AMD EPYC, Intel Xeon).", "r²SCAN+rVV10 elastic constants in VASP, 6 runs (100 atoms): 997 to 2,035 s each on 16 vCPUs (AMD EPYC, Intel Xeon).", "HSE06 levels in VASP, 4 runs (100 atoms): 217 to 292 s each on 16 vCPUs (AMD EPYC).", "r²SCAN optical spectrum in VASP, 4 runs (100 atoms): 464 to 904 s each on 16 vCPUs (AMD EPYC, Intel Xeon).", "r²SCAN response to a field in VASP (100 atoms): 1,369 s on 16 vCPUs (Intel Xeon).", "r²SCAN+rVV10 force constants in VASP (100 atoms): 1,080 s on 16 vCPUs (AMD EPYC)."]}